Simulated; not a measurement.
{"formula": "TlAlCl4", "space_group": "Pnma", "property": "Seebeck coefficient against doping and temperature", "of": {"carriers": "electrons"}, "method": {"name": "Boltzmann equation at a constant relaxation time, on HSE06's bands with spin–orbit coupling, as our own script fitted them to its levels and r²SCAN's", "program": "The DFT code and BoltzTraP2 26.3.1", "known_error": "In our only tests with gaps over 1 eV in r²SCAN, on three oxides and TiCoSb, whose gaps reach 2.2 eV, it fell short of all 14 measured coefficients, typically by a third. Our checks add no k-points between the lines that a note describes, so a value can occasionally be off by several times what they show, above all where many bands cross near an edge, as in a supercell."}, "notes": ["Each mass is that of one parabolic band with as many electrons and the same conductivity or Seebeck coefficient.", "The values without an axis are for grains of all orientations side by side.", "While one sign of carrier conducts, the coefficient depends on how the relaxation time changes with energy, and not on its length. The second set of values has scattering in proportion to the density of states, which in doped crystals missed measurements by more, nearly always falling short, and sometimes had the wrong sign.", "The highest power factor is sought among the dopings of 10¹⁷ to 10²¹ per cm³ that give the coefficient the carriers' own sign, and leave the Fermi level within 0.5 eV of the gap.", "Doping only moves the Fermi level in the static crystal's bands, which is crude at 10²¹ per cm³. Phonon drag and polarons are left out, and whether the crystal can be so doped or so heated isn't calculated.", "The remaining notes are on the crystal's structure and ground state.", "Without spin–orbit coupling, the gap in r²SCAN+rVV10 of a halide of Tl or Pb is typically about 10% too narrow.", "With spin–orbit coupling a gap in r²SCAN+rVV10 is usually too narrow, so it needn't be nearer the real one than the gap without."], "values": {"net_doping_per_cm3": [1e+18, 1e+19, 1e+20, 1e+21], "seebeck_coefficient_microvolt_per_K": {"300 K": [-684, -485, -289, -101], "600 K": [-733, -535, -336, -133], "900 K": [-753, -555, -356, -152]}, "seebeck_coefficient_with_scattering_by_density_of_states_microvolt_per_K": {"300 K": [-648, -450, -257, -93], "600 K": [-718, -519, -321, -123], "900 K": [-743, -545, -346, -143]}, "seebeck_coefficient_by_axis_microvolt_per_K": {"a": {"300 K": [-694, -496, -299, -107], "600 K": [-738, -540, -341, -136], "900 K": [-753, -555, -356, -149]}, "b": {"300 K": [-662, -463, -267, -88], "600 K": [-731, -532, -335, -142], "900 K": [-771, -573, -375, -180]}, "c": {"300 K": [-667, -469, -273, -88], "600 K": [-719, -521, -322, -120], "900 K": [-743, -545, -346, -143]}}, "conductivity_over_relaxation_time_1e18_per_ohm_m_s": {"300 K": [0.011, 0.11, 1.1, 8.8], "600 K": [0.0079, 0.079, 0.78, 6.7], "900 K": [0.006, 0.059, 0.59, 5.1]}, "conductivity_over_relaxation_time_by_axis_1e18_per_ohm_m_s": {"a": {"300 K": [0.021, 0.21, 2.1, 18], "600 K": [0.016, 0.16, 1.6, 14], "900 K": [0.012, 0.12, 1.2, 11]}, "b": {"300 K": [0.0042, 0.042, 0.4, 2.8], "600 K": [0.0027, 0.027, 0.26, 2.2], "900 K": [0.0021, 0.021, 0.21, 1.8]}, "c": {"300 K": [0.0079, 0.078, 0.75, 5.5], "600 K": [0.005, 0.05, 0.49, 3.9], "900 K": [0.0035, 0.035, 0.35, 2.9]}}, "fermi_level_above_the_conduction_band_bottom_eV": {"300 K": [-0.15, -0.09, -0.03, 0.05], "600 K": [-0.35, -0.23, -0.11, 0.03], "900 K": [-0.57, -0.39, -0.21, -0.01]}, "conductivity_mass_in_electron_masses": {"300 K": [2.6, 2.6, 2.6, 3.2], "600 K": [3.6, 3.6, 3.6, 4.2], "900 K": [4.7, 4.7, 4.8, 5.5]}, "seebeck_mass_in_electron_masses": {"300 K": [4.4, 4.4, 4.3, 3.7], "600 K": [3.2, 3.2, 3.1, 2.6], "900 K": [2.5, 2.5, 2.5, 2.1]}, "highest_power_factor_over_relaxation_time_1e10_W_per_m_K2_s": {"300 K": 12, "600 K": 14, "900 K": 13}, "doping_at_that_power_factor_per_cm3": {"300 K": 4e+20, "600 K": 5e+20, "900 K": 6e+20}, "seebeck_coefficient_at_that_power_factor_microvolt_per_K": {"300 K": -178, "600 K": -192, "900 K": -197}, "gap_of_these_bands_eV": 5.41}, "structure": {"cell": {"a": 10.573, "b": 6.932, "c": 9.211}, "sites": [["Tl", "4c", 0.1912, 0.25, 0.2069], ["Al", "4c", 0.0665, 0.25, 0.6878], ["Cl", "4c", 0.2368, 0.25, 0.5617], ["Cl", "4c", 0.3998, 0.25, 0.9435], ["Cl", "8d", 0.0689, 0.0009, 0.826]], "relaxed_in": "r²SCAN+rVV10", "starting_structure": "a calculated one from the Materials Project"}, "ground_state": {"method": "r²SCAN+rVV10", "program": "dft", "energy_above_hull_meV_per_atom": 0, "magnetic_order": "none"}, "notes_on_the_results": {"notes": ["The bands are r²SCAN's, corrected by a fit to HSE06's own levels at 35 k-points. Near the edges the fit misses a point that is left out of it by about 8 meV, on average.", "The bands have a gap of 5.41 eV, against a gap of 4.76 eV in r²SCAN with spin–orbit coupling.", "Within 0.3 eV of their bottom, the conduction bands have minima at the zone-boundary point k = (0, 0.5, 0.5) (one valley, shared by 2 bands) and at the zone-boundary point k = (0.5, 0, 0.5) (one valley, shared by 2 bands, 0.25 eV higher). Here k is in the reciprocal axes of the conventional cell. Valleys with a barrier of under 15 meV between them count as one. Where two bands cross, the interpolation can make the crossing look like a valley.", "The sums count the calculated bands' states within 1.2 eV of the band edges, with BoltzTraP2's limit on the Fermi function's argument (fd._FD_XMAX) set to 60. For the second set, our script finds the mean squared velocity at each energy in bins of 0.005 meV, on up to eight randomly shifted k-meshes.", "BoltzTraP2 interpolated the bands from 209 k-points that symmetry leaves distinct, and misses further points near the edges by about 2 meV. The crystal's lattice planes lie up to 10.6 Å apart, so each k-point near a band edge was put on a line of 12 across the zone, at right angles to those planes. As a check, the sums were repeated with lines of half as many, and with a Fourier series that is smoother from one line to the next, each time with other random shifts. That changes the given tables of Seebeck coefficients and conductivities by 3% or less, with a coefficient's size taken as at least 86 μV/K and at most 500."]}, "run_times": {"this_property": ["r²SCAN single point (24 atoms, 16 k-points): 18 s on 4 vCPUs (AMD EPYC).", "r²SCAN single point (24 atoms, 60 k-points): 9 s on 16 vCPUs (AMD EPYC).", "r²SCAN single point with band energies, 5 runs (24 atoms, 16 k-points): from 8 s (bands at 14 k-points) to 15 s (bands at 27 k-points) on 16 vCPUs (AMD EPYC), summing to 55 s.", "r²SCAN single point with band energies (24 atoms, 16 k-points, bands at 5 k-points): 20 s on 4 vCPUs (AMD EPYC).", "r²SCAN+SOC single point with band energies, 5 runs (24 atoms, 16 k-points): from 26 s (bands at 5 k-points) to 3.1 min (bands at 45 k-points) on 16 vCPUs (Intel Xeon), summing to 6.0 min.", "Gaussian-process model of a hybrid's correction to the bands, 3 runs: 1 to 2 s each on 4 vCPUs (AMD EPYC), summing to 4 s.", "HSE06+SOC single point with band energies, 4 runs (24 atoms, 8 k-points, light settings): from 3.1 min (bands at 6 k-points) to 4.2 min (bands at 9 k-points) on 32 vCPUs (Intel Xeon), summing to 14 min.", "r²SCAN+SOC single point with band energies, 2 runs (24 atoms, 16 k-points): 60 s (bands at 64 k-points) and 2.7 min (bands at 63 k-points) on 16 vCPUs (Intel Xeon).", "BoltzTraP2, band interpolation and Boltzmann transport, 3 runs (24 atoms, 26 bands): from 14 s to 19 s (both of those: 209 irreducible k-points) on 4 vCPUs (AMD EPYC), summing to 48 s.", "BoltzTraP2, band interpolation and search for valleys (24 atoms, 26 bands, 88 irreducible k-points): 2 s on 4 vCPUs (AMD EPYC).", "Together these used 11 vCPU-hours."]}}